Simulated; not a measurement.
{"formula": "Na4NdSm3Se8", "space_group": "R-3m", "property": "refractive index and optical absorption", "method": {"name": "r²SCAN+rVV10 by independent particles, moved to HSE06's gap, without excitons, local fields, phonons or spin–orbit coupling", "program": "our DFT code", "known_error": "We have no test with 4f electrons held in the core, and in our tests on 54 other crystals with direct gaps over 1.2 eV, it missed the refractive index measured below the gap by 3% on average."}, "notes": ["The 4f electrons of Nd and Sm are held in the core, so every transition from or to them is missing, and the real crystal can absorb light below these onsets.", "The onsets share the error of HSE06's gap. In our tests on six semiconductors with 4f electrons in the core, HSE06's gap was narrower than the measured one, mostly an edge of absorption, by 0.35 eV on average and by up to 0.6.", "The remaining notes are on the crystal's structure and ground state.", "Nd and Sm are calculated as trivalent, with their 4f electrons held in the core, so those moments and levels are left out. Their PAW files are pslibrary's, regenerated with an added f projector that was set by agreement with VASP.", "Sm's empty 4f level may really lie below the conduction band, and narrow the gap.", "The gap in r²SCAN+rVV10 is usually too narrow, unless a real 4f level lies inside it."], "values": {"refractive_index_at_long_wavelengths": 2.4, "electronic_permittivity": 5.75, "refractive_index_at_589_nm": 2.58, "refractive_index_at_589_nm_by_polarisation": {"across c": 2.64, "along c": 2.45}, "birefringence_at_long_wavelengths": 0.138, "birefringence_at_589_nm": 0.19, "abbe_number": null, "onset_of_direct_absorption_at_1_per_μm_eV": 3.3, "onset_above_band_gap_eV": 0.78, "onset_of_direct_absorption_at_10_per_μm_eV": 3.37, "direct_absorption_at_589_nm_per_μm": 0, "efficiency_of_an_ideal_solar_cell_0.5_μm_thick_by_direct_absorption_percent": 1.8}, "structure": {"cell": {"a": 8.408, "c": 20.63}, "sites": [["Na", "3a", 0, 0, 0], ["Na", "9e", 0.5, 0, 0], ["Nd", "3b", 0, 0, 0.5], ["Sm", "9d", 0.5, 0, 0.5], ["Se", "6c", 0, 0, 0.2457], ["Se", "18h", 0.1652, 0.8348, 0.0871]], "relaxed_in": "r²SCAN+rVV10", "starting_structure": "a calculated one from the Alexandria database"}, "ground_state": {"method": "r²SCAN+rVV10", "program": "our DFT code", "energy_above_hull_meV_per_atom": 1, "magnetic_order_without_4f_moments": "none"}, "notes_on_the_results": {"notes": ["Every transition is moved up by 0.45 eV, which makes the least direct gap 2.53 eV, as in HSE06. That is also its band gap. The calculated cell is nearly 4 copies of a smaller one, whose bands it folds together, so the least direct gap here may be an indirect gap of that smaller cell.", "The transition across r²SCAN+rVV10's least direct gap, at Γ in this cell's folded zone, is forbidden or nearly so: its Kane energy 2|p|²/m is under 0.01 eV. The first transition at that point whose mean Kane energy is 1 eV or more lies 0.82 eV higher.", "Direct absorption that is under 1 per μm, but can still matter in a thick piece, begins at the least direct gap of 2.53 eV.", "The polarisations' onsets lie close together: their spread, from where one reaches 1 per μm to where all do, is 0.01 eV.", "Up to 10 eV, the mean ε₂, smoothed by 0.1 eV, has peaks of 11 at 3.9 eV, 10 at 6.4 eV and 9.5 at 6.9 eV.", "The mean index rises by 0.1679 from 656 to 486 nm, for an Abbe number of 9.4, which doesn't count, since the crystal absorbs at or near those wavelengths.", "Sunlight (AM1.5G) offers 5.9 mA/cm² above the band gap of 2.53 eV, of which a film 500 nm thick on a mirror, with no reflection at its front, absorbs 0.9. With only the radiative loss of a perfect absorber with that gap, a film's efficiency would be 1.8%."]}, "run_times": {"this_property": ["Our DFT code, HSE06 single point with band energies (16 atoms, 3×3×3 k-mesh, bands at 3 k-points): 2.7 min on 16 vCPUs (Intel Xeon).", "Our DFT code, r²SCAN+rVV10 single point with independent-particle optics (16 atoms, 50 k-points, 200 bands, k·p interpolation between the k-points): 2.7 min on 4 vCPUs (Intel Xeon).", "Our DFT code, r²SCAN+rVV10 single point with independent-particle optics (16 atoms, 50 k-points, 1 k-point for the optics, 49 empty bands): 60 s on 4 vCPUs (Intel Xeon).", "Together these used 58 vCPU-minutes."]}}